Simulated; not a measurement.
{"formula": "SrCo2(HAsO4)(AsO4)(OH)·H2O", "space_group": "P2_1/c", "property": "electric field gradients and quadrupole couplings", "method": {"name": "r²SCAN+U (U = 2.3 eV on Co)", "program": "dft", "known_error": "In our tests on 74 crystals, none a known magnet or with a U, 83 quadrupole couplings lay typically 10% from the measured ones, but small ones can be far off, and in four salts with nearly degenerate d orbitals Fe's Mössbauer splittings were mostly 1.6 to 3 times too large."}, "notes": ["The gradients are for atoms at rest. Vzz is the tensor's principal value of largest size. A coupling is the size of eQVzz/h, for the isotope's tabulated quadrupole moment Q (Stone, IAEA, INDC(NDS)-0833, 2021). A site's number counts its element's sites in the structure's order.", "The gradients are those of the magnetic state, whose order, uneven filling of the orbitals or slight distortion can give a site a gradient or an asymmetry that the structure's symmetry forbids. Where it makes a site's atoms differ, the largest is given. An NQR line leaves out the hyperfine field of that order, which would split it.", "Our tests had no ²H. Where water or a CH₃, NH₃ or NH₄ group turns, a measured coupling is an average, and can be far smaller.", "The remaining notes are on the crystal's structure and ground state.", "In our tests on oxides, the gap in r²SCAN with a U missed measured ones by 0.5 eV on average, and was about as often too wide as too narrow.", "r²SCAN+U can choose the wrong magnetic order, or give one to a crystal that really has none."], "caution": "Some of these results are doubtful; see the notes after them.", "structure": {"cell": {"a": 7.505, "b": 12.907, "c": 9.105, "beta": 114.16}, "sites": [["Sr", "4e", 0.4948, 0.1297, 0.2448], ["Co", "2a", 0, 0, 0], ["Co", "2c", 0, 0, 0.5], ["Co", "4e", 0.0084, 0.2492, 0.0042], ["H", "4e", 0.0619, 0.1249, 0.2919], ["H", "4e", 0.1768, 0.6285, 0.3868], ["H", "4e", 0.2604, 0.1275, 0.4626], ["H", "4e", 0.3896, 0.5855, 0.5988], ["As", "4e", 0.2826, 0.1184, 0.8212], ["As", "4e", 0.281, 0.6331, 0.8305], ["O", "4e", 0.0494, 0.6238, 0.388], ["O", "4e", 0.1152, 0.1243, 0.4157], ["O", "4e", 0.1176, 0.6232, 0.9161], ["O", "4e", 0.1786, 0.1227, 0.9539], ["O", "4e", 0.2314, 0.7416, 0.7147], ["O", "4e", 0.2456, 0.0082, 0.7148], ["O", "4e", 0.2581, 0.2268, 0.7149], ["O", "4e", 0.2682, 0.5314, 0.7064], ["O", "4e", 0.4701, 0.612, 0.5428], ["O", "4e", 0.4976, 0.1403, 0.5181]], "relaxed_in": "r²SCAN+U (U = 2.3 eV on Co)", "starting_structure": "a calculated one from the Materials Project"}, "values": {"sites": {"Sr": {"Vzz_1e21_V_per_m2": -3.02, "asymmetry": 0.82, "isotope": "87Sr", "quadrupole_coupling_size_MHz": 22.3, "highest_NQR_line_MHz": 3.5}, "Co1": {"Vzz_1e21_V_per_m2": 8.95, "asymmetry": 0.91, "isotope": "59Co", "quadrupole_coupling_size_MHz": 90.9, "highest_NQR_line_MHz": 17.7}, "Co2": {"Vzz_1e21_V_per_m2": -9.25, "asymmetry": 1.0, "isotope": "59Co", "quadrupole_coupling_size_MHz": 94.0, "highest_NQR_line_MHz": 18.0}, "Co3": {"Vzz_1e21_V_per_m2": -9.92, "asymmetry": 0.32, "isotope": "59Co", "quadrupole_coupling_size_MHz": 101, "highest_NQR_line_MHz": 21.4}, "H1": {"Vzz_1e21_V_per_m2": 1.82, "asymmetry": 0.19, "isotope": "2H", "quadrupole_coupling_size_MHz": 0.126, "highest_NQR_line_MHz": 0.101}, "H2": {"Vzz_1e21_V_per_m2": 4.34, "asymmetry": 0.01, "isotope": "2H", "quadrupole_coupling_size_MHz": 0.3, "highest_NQR_line_MHz": 0.226}, "H3": {"Vzz_1e21_V_per_m2": 2.82, "asymmetry": 0.11, "isotope": "2H", "quadrupole_coupling_size_MHz": 0.195, "highest_NQR_line_MHz": 0.151}, "H4": {"Vzz_1e21_V_per_m2": 2.83, "asymmetry": 0.13, "isotope": "2H", "quadrupole_coupling_size_MHz": 0.195, "highest_NQR_line_MHz": 0.153}, "As1": {"Vzz_1e21_V_per_m2": 11.6, "asymmetry": 0.1, "Vzz_axis": "towards a neighbouring O", "isotope": "75As", "quadrupole_coupling_size_MHz": 87.0, "highest_NQR_line_MHz": 43.5}, "As2": {"Vzz_1e21_V_per_m2": -3.68, "asymmetry": 0.17, "Vzz_axis": "at 21° to its shortest bond (to O)", "isotope": "75As", "quadrupole_coupling_size_MHz": 27.6, "highest_NQR_line_MHz": 13.9}, "O1": {"Vzz_1e21_V_per_m2": 10.7, "asymmetry": 0.15, "isotope": "17O", "quadrupole_coupling_size_MHz": 6.59, "highest_NQR_line_MHz": 1.97}, "O2": {"Vzz_1e21_V_per_m2": -8.98, "asymmetry": 0.92, "isotope": "17O", "quadrupole_coupling_size_MHz": 5.56, "highest_NQR_line_MHz": 1.49}, "O3": {"Vzz_1e21_V_per_m2": 12.5, "asymmetry": 0.32, "isotope": "17O", "quadrupole_coupling_size_MHz": 7.77, "highest_NQR_line_MHz": 2.28}, "O4": {"Vzz_1e21_V_per_m2": 13.0, "asymmetry": 0.17, "isotope": "17O", "quadrupole_coupling_size_MHz": 8.02, "highest_NQR_line_MHz": 2.39}, "O5": {"Vzz_1e21_V_per_m2": 12.3, "asymmetry": 0.29, "isotope": "17O", "quadrupole_coupling_size_MHz": 7.62, "highest_NQR_line_MHz": 2.25}, "O6": {"Vzz_1e21_V_per_m2": 13.3, "asymmetry": 0.25, "isotope": "17O", "quadrupole_coupling_size_MHz": 8.26, "highest_NQR_line_MHz": 2.45}, "O7": {"Vzz_1e21_V_per_m2": 13.7, "asymmetry": 0.24, "isotope": "17O", "quadrupole_coupling_size_MHz": 8.46, "highest_NQR_line_MHz": 2.51}, "O8": {"Vzz_1e21_V_per_m2": 12.0, "asymmetry": 0.21, "isotope": "17O", "quadrupole_coupling_size_MHz": 7.44, "highest_NQR_line_MHz": 2.21}, "O9": {"Vzz_1e21_V_per_m2": -12.9, "asymmetry": 0.82, "isotope": "17O", "quadrupole_coupling_size_MHz": 8.01, "highest_NQR_line_MHz": 2.18}, "O10": {"Vzz_1e21_V_per_m2": 13.2, "asymmetry": 0.03, "isotope": "17O", "quadrupole_coupling_size_MHz": 8.15, "highest_NQR_line_MHz": 2.44}}}, "ground_state": {"method": "r²SCAN+U", "program": "dft", "energy_above_hull_meV_per_atom": 0, "magnetic_order": "antiferromagnetic", "kind_of_order_is_decided_in_this_method": false}, "notes_on_the_results": {"notes": ["By Löwdin's projections, As1's p orbital along the axis of Vzz holds 0.66 electrons, and the two across it 0.66 each on average; As2's p orbital along the axis of Vzz holds 0.67 electrons, and the two across it 0.67 each on average. These counts move charge from anions to cations, so they compare only between sites with like neighbours, and to about 0.03 electron. In our tests an imbalance of under 0.2 electron followed the gradient poorly.", "Where the asymmetry is near 1, Vzz's sign and axis say little.", "The remaining notes are on the crystal's structure and ground state.", "The magnetic order is undecided, since the lowest states are too close to rank with confidence.", "The electrons with a U may settle in several states, and this is the lowest that a search found in this cell."]}, "run_times": {"this_property": ["r²SCAN+U single point with electric field gradients (76 atoms, 48 k-points, spin-polarised): 7.6 min on 16 vCPUs (Intel Xeon).", "r²SCAN+U single point (76 atoms, 48 k-points, spin-polarised): 7.1 min on 16 vCPUs (Intel Xeon).", "Together these used 3.9 vCPU-hours."]}}